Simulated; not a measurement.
{"formula": "Ni2PdF6", "space_group": "P4_2/mnm", "property": "lattice thermal conductivity", "of": {"temperature_K": 600}, "method": {"name": "the phonons' Boltzmann equation with three-phonon, four-phonon and isotope scattering but none by spins, and wave-like tunnelling between branches, on forces from r²SCAN+U", "program": "The DFT code, phono3py 4.13 and FourPhonon 1.3, with our own scripts for the force constants", "known_error": "In our tests near 300 K, some in PBEsol, crystals that were too anharmonic for this method or had imaginary modes came out at 0.3 to 4 times the measured value."}, "notes": ["Ni and Pd are ordered here on sites with like surroundings, over which a real sample may mix them at random. The conductivity is the ordered model's. Scattering by disorder is left out, so the disordered alloy's may be several times lower, above all where it mixes unlike masses.", "The forces are those of the antiferromagnetic state that was calculated, at 0 K. Heat that the spins carry is left out, and so is their scattering of phonons. That scattering would lower the lattice's part, above all where the spins are disordered. In our test at 300 K, MnF₂, MnO and MnTe, and NiO and Fe₂O₃ with a U, came out at 0.7 to 1.4 times their measured conductivities, but Cr₂O₃ at 3.4 times.", "An element's sites are numbered in the order in which the structure lists them.", "Wavevectors q are in the reciprocal axes of the conventional cell.", "The remaining notes are on the crystal's structure and ground state.", "r²SCAN+U can choose the wrong magnetic order, or give one to a crystal that really has none."], "caution": "Some of these results are doubtful; see the notes after them.", "structure": {"cell": {"a": 4.788, "c": 9.483}, "sites": [["Ni", "4e", 0, 0, 0.3327], ["Pd", "2a", 0, 0, 0], ["F", "4f", 0.3166, 0.3166, 0], ["F", "8j", 0.296, 0.296, 0.3226]], "relaxed_in": "r²SCAN+U (U = 2.4 eV on Ni)", "starting_structure": "a calculated one from the Alexandria database"}, "values": {"conductivity_W_per_m_K": null}, "ground_state": {"method": "r²SCAN+U", "program": "dft", "energy_above_hull_meV_per_atom": 16, "magnetic_order": "antiferromagnetic"}, "notes_on_the_results": {"notes": ["The conductivity isn't settled, since in displacements as large as thermal motion's at 600 K the cubic forces are 30.2% of the harmonic ones, and we trust force constants of the lattice at rest only up to 30%. Its phonons' widths are on average 4.2% of their frequencies. The fitted force constants give no imaginary phonon.", "The solution itself came to 4.21 W/(m K), as a mean over directions. That and the figures below may be far off, and count as no values. In our tests, crystals that were too anharmonic mostly came out at 0.4 to 0.9 times their measured conductivities, but CuI at 4 times. The force constants were fitted to the forces in 66 randomly displaced supercells, with Born charges found by perturbation theory with PBEsol+U, on the crystal as relaxed in that, with a U of 6.2 eV on Ni and 3.5 eV on Pd.", "By direction, the solution came to 3.85 W/(m K) in the plane of a and b, and 4.92 along c.", "The heat capacity is 3.29 MJ/(m³ K). In displacements as large as classical thermal motion's, the cubic forces are 30% of the harmonic ones. The strongest bonds set that figure, which says little of a loosely held atom. Over all the modes, most of which carry little heat, the phonons' widths are on average 4.2% of their frequencies. Four-phonon collisions make 17% of the scattering of those that carry the heat.", "Half of the heat is carried by phonons below 75 cm⁻¹, and nine tenths below 177, in a spectrum that reaches 525. Half is carried by free paths of over 10 nm, in modes that hold 1.9% of the heat capacity. Half is carried by phonons that are faster than 2.5 km/s, and half by those that live longer than 3.7 ps. These medians follow whichever modes still carry the heat, so more scattering can raise them.", "By frequency, in steps of 25 cm⁻¹ from zero, the shares of the heat are 8, 24, 17, 20, 10, 5, 5, 4 and 2%, with 4% above 225. By branch, counted from the lowest at each wavevector, the first 6 carry 27, 22, 10, 6, 4 and 6%, and the other 48 together 25%.", "These are the 8 modes with the largest shares of the heat on this mesh of 405 wavevectors, each with its number of equivalent wavevectors, its frequency, speed and lifetime, and their joint share: branch 1 at q = (1/9, 0, 0), ×4, 19 cm⁻¹, 2.5 km/s, 50 ps, 3.0%; branch 1 at q = (1/9, 0, 1/5), ×8, 27 cm⁻¹, 2.6 km/s, 25 ps, 2.9%; branch 2 at q = (1/9, 0, 1/5), ×8, 36 cm⁻¹, 3.7 km/s, 11 ps, 2.5%; branch 2 at q = (1/9, 1/9, 1/5), ×8, 41 cm⁻¹, 3.3 km/s, 14 ps, 2.3%; branch 2 at q = (1/9, 0, 0), ×4, 33 cm⁻¹, 4.1 km/s, 13 ps, 2.2%; branch 3 at q = (0, 0, 1/5), ×2, 44 cm⁻¹, 6.1 km/s, 13 ps, 2.1%; branch 1 at q = (2/9, 1/9, 1/5), ×16, 42 cm⁻¹, 3.0 km/s, 8.1 ps, 1.9%; branch 6 at q = (1/9, 0, 2/5), ×8, 94 cm⁻¹, 5.5 km/s, 4.6 ps, 1.8%. The modes nearest Γ also stand for the longer waves that the mesh misses, so their shares, and those of the lowest frequencies, depend on the mesh. The four-phonon rates are sampled at random, so the lifetime and share of a mode that is scattered mostly that way can be far off.", "It would be 20% higher without four-phonon scattering, 1% higher with one isotope of each element, and 1% lower by relaxation times, which treat every collision as resisting the flow. Tunnelling between modes gives 14% of it, or 0.57 W/(m K), which is left out of the shares of the heat above. Our own correction for the longest sound waves, which phono3py's mesh samples poorly, gives 9% of the conductivity. In grains of 100 nm, whose walls scatter every phonon, it is 3.55 W/(m K), or 84% as much. That includes 0.57 W/(m K) of tunnelling, which was calculated again with the walls' scattering added to the modes' widths. Of the heat in those grains, tunnelling aside, half is carried below 82 cm⁻¹ and nine tenths below 186, and the lowest three branches carry 54%. With tunnelling, the conductivity within such a grain is 3.27 W/(m K) along a, 3.27 along b and 4.11 along c. Tunnelling isn't calculated again for the mean values without four-phonon scattering and with one isotope of each element, but is held at 0.57 W/(m K).", "By the fitted force constants, the lowest optical mode at Γ is 44 cm⁻¹, moving the atoms mostly perpendicular to c, with 100% of its kinetic energy on F (67% on F2 and 33% on F1); and the lowest mode of the waves that double the cell, at Z, is 41 cm⁻¹, moving the atoms mostly perpendicular to c, with 34% of its kinetic energy on F (25% on F2), 33% on Ni and 33% on Pd. A mode can be low because its atoms are heavy, so these shares needn't show which atom is held most loosely.", "At 600 K its phonons are strongly damped. Heat then also shifts their frequencies, which is left out, and can change the value by a third or more.", "A separate calculation of its harmonic spectrum, by frozen waves, found no imaginary mode at its own wavevectors.", "The remaining notes are on the crystal's structure and ground state.", "The crystal has moments on Pd, which has no U, and in our tests on such compounds the gap in r²SCAN+U was typically a third of HSE06's."]}, "run_times": {"this_property": ["Drawing of randomly displaced supercells: 2 s on 4 vCPUs (AMD EPYC).", "r²SCAN+U single point, 70 runs (spin-polarised): from 17 s (72 atoms, 4 k-points) to 62 s (90 atoms, 2×2×2 k-mesh) on 16 vCPUs, summing to 38 min.", "PBEsol+U single point, 2 runs (18 atoms, spin-polarised): 16 s (75 k-points) and 23 s (192 k-points) on 4 vCPUs (AMD EPYC).", "PBEsol+U relaxation (18 atoms, 75 k-points, spin-polarised, 5 steps): 10 s on 16 vCPUs (AMD EPYC).", "PBEsol+U single point with band energies, 6 runs (18 atoms, 192 k-points, spin-polarised): from 9 s (bands at 9 k-points) to 30 s (bands at 20 k-points) on 16 vCPUs, summing to 88 s.", "PBEsol+U DFPT permittivity and Born charges with their ground state (18 atoms, 64 k-points, further k-points of its own for the field's response, spin-polarised): 47 s on 16 vCPUs (AMD EPYC).", "phono3py and FourPhonon, phonon Boltzmann transport with three-phonon scattering and randomly sampled four-phonon processes, after a fit of force constants to given forces (18 atoms, 405 three-phonon q-points): 2.5 min on 16 vCPUs (AMD EPYC).", "Together these used 12 vCPU-hours."]}}